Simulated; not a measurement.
{"formula": "SrNi2Cu", "space_group": "R-3m", "property": "magnetic ordering temperature, exchange couplings and magnons", "method": {"name": "r²SCAN linear response, with a classical Monte Carlo", "program": "The DFT code and UppASD 6.0.2"}, "notes": ["The spins are turned slightly, with all the electrons free to relax, and the energy is mapped on E = −Σ J e·e over pairs of unit vectors, so a positive J favours parallel spins.", "The Curie–Weiss temperature is much rougher than an ordering temperature, and can have the wrong sign where couplings compete.", "A coupling's neighbours are the number of such pairs that an atom of its first site has, on average."], "caution": "Some of these results are doubtful; see the notes after them.", "values": {"curie_temperature_K": 33, "mean_field_temperature_K": 66, "curie_weiss_temperature_K": 66, "model_keeps_the_order": true, "magnon_bandwidth_meV": 296, "mean_spins_with_what_they_induce_μB": {"Ni": 0.2}, "chief_couplings": [{"pair": "Ni–Ni", "distance_Å": 2.42, "neighbours": 3, "J_meV": 4.33}, {"pair": "Ni–Ni", "distance_Å": 4.1, "neighbours": 6, "J_meV": 0.84}, {"pair": "Ni–Ni", "distance_Å": 4.76, "neighbours": 3, "J_meV": -0.79}, {"pair": "Ni–Ni", "distance_Å": 5.62, "neighbours": 6, "J_meV": 0.04}, {"pair": "Ni–Ni", "distance_Å": 6.28, "neighbours": 6, "J_meV": 0.38}, {"pair": "Ni–Ni", "distance_Å": 7.1, "neighbours": 6, "J_meV": -0.24}, {"pair": "Ni–Ni", "distance_Å": 8.2, "neighbours": 6, "J_meV": 0.35}, {"pair": "Ni–Ni", "distance_Å": 9.48, "neighbours": 3, "J_meV": 0.23}]}, "structure": {"cell": {"a": 4.101, "c": 15.304}, "sites": [["Sr", "3a", 0, 0, 0], ["Ni", "6c", 0, 0, 0.1823], ["Cu", "3b", 0, 0, 0.5]], "relaxed_in": "r²SCAN", "starting_structure": "a calculated one from the Alexandria database"}, "ground_state": {"method": "r²SCAN", "program": "dft", "energy_above_hull_meV_per_atom": 25, "magnetic_order": "ferromagnetic", "kind_of_order_is_decided_in_this_method": false}, "notes_on_the_results": {"notes": ["No d or f shell in it has a moment of over 0.25 μB, so the model takes the atoms with the largest moments for its spins. Such moments needn't act as rigid spins, so its temperatures may be far off.", "In this calculation it is a metal.", "All of one atom's couplings add up to: Ni +17.1 meV. The model fades them out between 12 and 24 Å, and each sum is of the faded ones, though the chief couplings are given whole.", "In the model this order is stable against every small turn, so no spiral, canting or other order lies lower.", "Moments this small change their size as they turn, which the model leaves out, so the temperatures may be wrong by a factor of two or more. Couplings that oppose this order cancel 39% of those that favour it. The Monte Carlo's figure is sensitive to errors in that share.", "The magnons are from linear spin-wave theory without anisotropy, and the stiffness D of ħω = Dq² is 70 meV Å², the geometric mean of three principal values that run from 65 to 84. That is an exchange stiffness A of 0.16 pJ/m. But the long waves depend too much on distant couplings for that to be given as a value. The higher magnons would be broadened by the electrons' spin flips. The model holds these small moments at a fixed size, so its magnons may be far off.", "The response is on a k-mesh of 1,372 points, with a smearing of 0.1 eV.", "A metal's distant couplings converge slowly. In our test on 142 metals of up to 16 atoms, by the force theorem, a k-mesh 1.5 times as fine, with the couplings faded out by 36 Å, changed the mean-field temperature by a median 1%. It changed those stiffnesses and magnon speeds that we would give as values by a median 3%, and one in ten by over 14%, and it reversed the order's stability against small turns in 9 of the metals.", "The remaining notes are on the crystal's structure and ground state.", "Another structure of this formula, one from Alexandria in space group R3m, lies 10 meV per atom below the crystal.", "The magnetic order is undecided, since the lowest states are too close to rank with confidence. DFT often gives a metal weak moments that the real one lacks, so this one's may not be real."]}, "run_times": {"this_property": ["r²SCAN single point (4 atoms, 196 k-points, spin-polarised, light settings): 10 s on 4 vCPUs (Intel Xeon).", "r²SCAN single point with exchange couplings (4 atoms, 1,372 k-points, spin-polarised): 7.5 min on 8 vCPUs (Intel Xeon).", "UppASD, classical Heisenberg Monte Carlo temperature scan with the model's ground state and spin waves (2 spins and 1,574 couplings per cell, supercells of some thousands of spins): 5.2 min on 4 vCPUs (AMD EPYC).", "Together these used 81 vCPU-minutes."]}}